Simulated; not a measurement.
{"formula": "C10H4I2", "space_group": "P2_1/c", "property": "electric field gradients and quadrupole couplings", "method": {"name": "r²SCAN+rVV10", "program": "dft", "known_error": "In our tests on 74 crystals, 83 quadrupole couplings of various elements lay typically 10% from the measured ones, and within 25% four times in five, though small ones can be far off."}, "notes": ["The gradients are for atoms at rest. Vzz is the tensor's principal value of largest size. A coupling is the size of eQVzz/h, for the isotope's tabulated quadrupole moment Q (Stone, IAEA, INDC(NDS)-0833, 2021). A site's number counts its element's sites in the structure's order.", "Spin–orbit coupling is left out, which can move the gradients at and beside I. In our tests it moved some heavy elements' by next to nothing, and Bi's in Bi₂Se₃ by over half.", "Our tests had no ²H. Where water or a CH₃, NH₃ or NH₄ group turns, a measured coupling is an average, and can be far smaller.", "The remaining notes are on the crystal's structure and ground state.", "In a crystal of molecules, the gap in r²SCAN+rVV10 was typically 35 to 45% narrower than by G₀W₀ in our tests."], "caution": "Some of these results are doubtful; see the notes after them.", "structure": {"cell": {"a": 4.124, "b": 16.77, "c": 7.827, "beta": 116.46}, "sites": [["C", "4e", 0.0067, 0.049, 0.1467], ["C", "4e", 0.0099, 0.0993, 0.2928], ["C", "4e", 0.0073, 0.1438, 0.4148], ["C", "4e", 0.239, 0.5639, 0.5444], ["C", "4e", 0.2458, 0.5157, 0.6891], ["H", "4e", 0.4279, 0.613, 0.5773], ["H", "4e", 0.4386, 0.5276, 0.8357], ["I", "4e", 0.0086, 0.2216, 0.606]], "relaxed_in": "r²SCAN+rVV10", "starting_structure": "a measured one from the Crystallography Open Database"}, "values": {"sites": {"C1": {"Vzz_1e21_V_per_m2": -2.0, "asymmetry": 0.89}, "C2": {"Vzz_1e21_V_per_m2": -2.27, "asymmetry": 0.16}, "C3": {"Vzz_1e21_V_per_m2": -0.48, "asymmetry": 0.7}, "C4": {"Vzz_1e21_V_per_m2": 2.89, "asymmetry": 0.21}, "C5": {"Vzz_1e21_V_per_m2": 2.85, "asymmetry": 0.21}, "H1": {"Vzz_1e21_V_per_m2": 2.86, "asymmetry": 0.07, "isotope": "2H", "quadrupole_coupling_size_MHz": 0.198, "highest_NQR_line_MHz": 0.152}, "H2": {"Vzz_1e21_V_per_m2": 2.86, "asymmetry": 0.07, "isotope": "2H", "quadrupole_coupling_size_MHz": 0.197, "highest_NQR_line_MHz": 0.152}, "I": {"Vzz_1e21_V_per_m2": 132, "asymmetry": 0.02, "Vzz_axis": "towards a neighbouring C", "isotope": "127I", "quadrupole_coupling_size_MHz": 2191, "highest_NQR_line_MHz": 657}}}, "ground_state": {"method": "r²SCAN+rVV10", "program": "dft", "energy_above_hull_meV_per_atom": 493, "magnetic_order": "none"}, "notes_on_the_results": {"notes": ["Among the atoms of I, Vzz lies along 2 different directions.", "By Löwdin's projections, I's p orbital along the axis of Vzz holds 0.96 electrons, and the two across it 1.91 each on average. These counts move charge from anions to cations, so they compare only between sites with like neighbours, and to about 0.03 electron. In our tests such counts followed large changes of a gradient, but not always those of about 10%.", "Where the asymmetry is near 1, Vzz's sign and axis say little."]}, "run_times": {"this_property": ["r²SCAN+rVV10 single point with electric field gradients (32 atoms, 96 k-points): 13 s on 16 vCPUs (AMD EPYC).", "r²SCAN+rVV10 single point (32 atoms, 96 k-points): 23 s on 16 vCPUs (AMD EPYC).", "Together these used 9.6 vCPU-minutes."]}}